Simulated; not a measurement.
{"formula": "RbUIrO6", "space_group": "Imma", "property": "magnetic ground state among collinear orders", "method": {"name": "r²SCAN", "program": "The DFT code, and the DFT code for spin–orbit coupling, in r²SCAN's locally collinear form", "known_error": "On insulators without a U in our tests, it told rightly whether a magnet has a net moment or is an antiferromagnet in 124 of 135, missed measured ordered moments by 0.4 μB on average, and gave an order to 9 of 22 that really have none. Its competing phases and elements may have used any of our builds. Put on one zero, their energies agreed within 0.13 meV per atom in nine of ten, but about one magnetic run in fifty ended in another state."}, "notes": ["The moments are spins alone, and a site's is that within a sphere whose radius is about 0.4 of its atom's shortest bond. That holds only a third to three quarters of a 4d or 5d ion's spin.", "The values with spin–orbit coupling rest on a further run, with no atom moved and the spins started along c. All the others leave it out.", "The ground state's two gaps alone don't show whether spin–orbit coupling has inverted the bands.", "The magnetic orders were compared without spin–orbit coupling, which is strong on Ir, and can change which is lowest."], "caution": "Some of these results are doubtful; see the notes after them.", "structure": {"cell": {"a": 7.171, "b": 7.841, "c": 10.615}, "sites": [["Rb", "4e", 0, 0.25, 0.6129], ["U", "4a", 0, 0, 0], ["Ir", "4c", 0.25, 0.25, 0.25], ["O", "4e", 0, 0.25, 0.2919], ["O", "4e", 0, 0.25, 0.9226], ["O", "16j", 0.2071, 0.0717, 0.1227]], "relaxed_in": "r²SCAN", "starting_structure": "a calculated one from the Alexandria database"}, "values": {"magnetic_order": "antiferromagnetic", "kind_of_order_is_decided_in_this_method": true, "net_moment_μB_per_formula_unit": 0.0, "site_moments_μB": {"Ir": [0.42, -0.42]}, "with_spin_orbit": {"sizes_of_spin_moments_μB": {"Ir": 0.3}, "net_spin_moment_μB_per_formula_unit": 0.16}, "without_it_on_the_same_k_points": {"sizes_of_spin_moments_μB": {"Ir": 0.43}, "net_spin_moment_μB_per_formula_unit": 0.0}, "list_of_orders": [{"order": "the ground state's order (spins opposed in all of the Ir–Ir pairs at 3.59 Å and all at 6.60 Å)", "energy_meV_per_magnetic_atom": -15.3}, {"order": "spins opposed in all of the Ir–Ir pairs at 3.59 Å and half at 6.60 Å", "energy_meV_per_magnetic_atom": -5.3}, {"order": "parallel spins", "energy_meV_per_magnetic_atom": 0}, {"order": "spins opposed in all of the Ir–Ir pairs at 3.59 Å and none at 6.60 Å", "energy_meV_per_magnetic_atom": 1.3}]}, "ground_state": {"method": "r²SCAN", "program": "The DFT code, and the DFT code for spin–orbit coupling, in r²SCAN's locally collinear form", "energy_above_hull_meV_per_atom": 61}, "notes_on_the_results": {"notes": ["By their coarse meshes of k-points, the list's energies can be several meV off.", "Spins are opposed in all of the Ir–Ir pairs at 3.59 Å. The spins form alternating (101) layers, 3.0 Å apart. The pairs that O bridges at over 140° are Ir–O–Ir at 3.59 Å (152°), all opposed.", "This is the lowest state found from eight collinear starts. The list's distances and energies, per Ir, are from rougher runs with fewer k-points, on the structure relaxed from parallel spins. With the two compared states relaxed and with the full k-points, this state lies 35 meV per Ir below parallel spins. The list leaves out further states, from +3.0 up.", "This order ends lower than in the list, after a relaxation that shifts atoms by up to 0.10 Å.", "Without a U, the gap in r²SCAN of a compound with moments on an open d shell can be several times too narrow.", "The two runs' gaps are 0.08 eV with the coupling and 0.11 eV without it. The gap with the coupling is given as it stands, so its difference from the ground state's own gap includes the change of PAW data. The run with the coupling was started afresh, and also from larger moments. The starts ended within 0.1 meV per atom of each other, and the first is given.", "With spin–orbit coupling, Ir's spin density can point many ways within each atom, and r²SCAN has no unique form for that. The run with it takes the locally collinear form, which follows the spin's direction at each point. The gap and Ir's spin can depend strongly on that choice, and on the code. The projected form, which is the DFT code's default and takes only the spin along one axis, tends to give narrower gaps, and the multicollinear form wider ones. None is known to be the most accurate.", "The integral of the spin density's size, whatever its direction, is 0.71 μB per formula unit with the coupling and 0.89 without it."]}}